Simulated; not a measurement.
{"formula": "Cd4TeSe2S", "space_group": "I-42m", "property": "Seebeck coefficient against doping and temperature", "of": {"carriers": "electrons"}, "method": {"name": "Boltzmann equation at a constant relaxation time, on HSE06's bands with spin–orbit coupling, as our own script fitted them to its levels and r²SCAN's", "program": "The DFT code and BoltzTraP2 26.3.1"}, "notes": ["BoltzTraP2 interpolated the bands from 94 k-points that symmetry leaves distinct, and misses further points near the edges by about 1 meV.", "Each mass is that of one parabolic band with as many electrons and the same conductivity or Seebeck coefficient.", "The values without an axis are for grains of all orientations side by side.", "While one sign of carrier conducts, the coefficient depends on how the relaxation time changes with energy, and not on its length. The second set of values has scattering in proportion to the density of states, which in doped crystals missed measurements by more, nearly always falling short, and sometimes had the wrong sign.", "The highest power factor is sought among the dopings of 10¹⁷ to 10²¹ per cm³ that give the coefficient the carriers' own sign, and leave the Fermi level within 0.5 eV of the gap.", "Doping only moves the Fermi level in the static crystal's bands, which is crude at 10²¹ per cm³. Phonon drag and polarons are left out, and whether the crystal can be so doped or so heated isn't calculated.", "The remaining notes are on the crystal's structure and ground state.", "Without spin–orbit coupling, a narrow gap in r²SCAN+rVV10 of a compound of Sb, Te, Hg or Tl can be too wide as well as too narrow.", "With spin–orbit coupling a gap in r²SCAN+rVV10 is usually too narrow, so it needn't be nearer the real one than the gap without."], "caution": "Some of these results are doubtful; see the notes after them.", "structure": {"cell": {"a": 6.148, "c": 12.239}, "sites": [["Cd", "8i", 0.2318, 0.2318, 0.6266], ["Te", "2a", 0, 0, 0], ["Se", "4d", 0, 0.5, 0.25], ["S", "2b", 0, 0, 0.5]], "relaxed_in": "r²SCAN+rVV10", "starting_structure": "a calculated one from the Alexandria database"}, "values": {"net_doping_per_cm3": [1e+18, 1e+19, 1e+20, 1e+21], "seebeck_coefficient_microvolt_per_K": {"300 K": [-226, -78, -22, null], "600 K": [-316, -140, -43, null], "900 K": [-372, -188, -64, null]}, "seebeck_coefficient_with_scattering_by_density_of_states_microvolt_per_K": {"300 K": [-178, -45, -5, null], "600 K": [-260, -92, -11, null], "900 K": [-312, -130, -19, null]}, "seebeck_coefficient_by_axis_microvolt_per_K": {"a": {"300 K": [-226, -78, -22, null], "600 K": [-316, -140, -43, null], "900 K": [-372, -188, -64, null]}, "c": {"300 K": [-226, -78, -21, null], "600 K": [-316, -140, -43, null], "900 K": [-372, -187, -64, null]}}, "conductivity_over_relaxation_time_1e18_per_ohm_m_s": {"300 K": [0.22, 2.0, 14, null], "600 K": [0.2, 1.9, 14, null], "900 K": [0.19, 1.8, 13, null]}, "conductivity_over_relaxation_time_by_axis_1e18_per_ohm_m_s": {"a": {"300 K": [0.22, 2.0, 14, null], "600 K": [0.2, 1.9, 14, null], "900 K": [0.19, 1.8, 13, null]}, "c": {"300 K": [0.22, 2.0, 14, null], "600 K": [0.21, 1.9, 14, null], "900 K": [0.19, 1.8, 13, null]}}, "undoped_seebeck_coefficient_microvolt_per_K": {"900 K": -601}, "undoped_seebeck_coefficient_with_scattering_by_density_of_states_microvolt_per_K": {"900 K": -804}, "undoped_seebeck_coefficient_by_axis_microvolt_per_K": {"a": {"900 K": -609}, "c": {"900 K": -584}}, "undoped_conductivity_over_relaxation_time_1e18_per_ohm_m_s": {"900 K": 0.00062}, "undoped_conductivity_over_relaxation_time_by_axis_1e18_per_ohm_m_s": {"a": {"900 K": 0.00061}, "c": {"900 K": 0.00063}}, "undoped_carriers_of_each_sign_per_cm3": {"900 K": 2800000000000000.0}, "fermi_level_above_the_conduction_band_bottom_eV": {"300 K": [0.01, 0.13, 0.49, null], "600 K": [-0.05, 0.11, 0.49, null], "900 K": [-0.14, 0.07, 0.47, null]}, "conductivity_mass_in_electron_masses": {"300 K": [0.13, 0.14, 0.2, null], "600 K": [0.14, 0.15, 0.21, null], "900 K": [0.15, 0.16, 0.21, null]}, "seebeck_mass_in_electron_masses": {"300 K": [0.12, 0.13, 0.15, null], "600 K": [0.12, 0.13, 0.16, null], "900 K": [0.13, 0.13, 0.16, null]}, "highest_power_factor_over_relaxation_time_1e10_W_per_m_K2_s": {"300 K": 1.4, "600 K": 3.8, "900 K": 6.8}, "doping_at_that_power_factor_per_cm3": {"300 K": 4e+18, "600 K": 1e+19, "900 K": 2e+19}, "seebeck_coefficient_at_that_power_factor_microvolt_per_K": {"300 K": -132, "600 K": -133, "900 K": -136}, "gap_of_these_bands_eV": 1.43}, "ground_state": {"method": "r²SCAN+rVV10", "program": "dft", "energy_above_hull_meV_per_atom": 11, "magnetic_order": "none"}, "notes_on_the_results": {"notes": ["The bands are r²SCAN's, corrected by a fit to HSE06's own levels at 35 k-points. Near the edges the fit misses a point that is left out of it by about 1 meV, on average.", "The bands have a gap of 1.43 eV, against a gap of 1.01 eV in r²SCAN with spin–orbit coupling.", "Within 0.3 eV of their bottom, the conduction bands have minima at Γ (one valley).", "The undoped values hang on the gap, and the coefficient above all on the assumption that electrons and holes have the same relaxation time. At 900 K they hold only for a perfect crystal, since a real one's defects can outnumber so few carriers. At 900 K the coefficient can be tens of μV/K off, since the sums count no state over 18 kT from the Fermi level. At 300 and 600 K the gap is too wide for the sums to give them.", "A null Seebeck coefficient at one doping is where the Fermi level would lie over 0.5 eV beyond the gap, which wasn't calculated."], "on_the_method": {"known_error": "In our only tests with gaps over 1 eV in r²SCAN, on three oxides and TiCoSb, whose gaps reach 2.2 eV, it fell short of all 14 measured coefficients, typically by a third."}}, "run_times": {"this_property": ["r²SCAN single point, 2 runs (8 atoms): 5 s (36 k-points) and 15 s (200 k-points) on 4 vCPUs (AMD EPYC).", "r²SCAN single point with band energies, 2 runs (8 atoms, 36 k-points): 4 s (bands at 3 k-points) and 19 s (bands at 49 k-points) on 4 vCPUs.", "r²SCAN+SOC single point with band energies, 4 runs (8 atoms, 36 k-points): from 15 s (bands at 19 k-points) to 29 s (bands at 56 k-points) on 16 vCPUs (AMD EPYC), summing to 83 s.", "r²SCAN+SOC single point with band energies (8 atoms, 36 k-points, bands at 5 k-points): 24 s on 4 vCPUs (AMD EPYC).", "Gaussian-process model of a hybrid's correction to the bands, 3 runs: 1 to 2 s each on 4 vCPUs, summing to 4 s.", "HSE06+SOC single point with band energies, 2 runs (8 atoms, 16 k-points, light settings): 4.0 min (bands at 18 k-points) and 4.1 min (bands at 12 k-points) on 16 vCPUs (AMD EPYC).", "BoltzTraP2, band interpolation and Boltzmann transport (8 atoms, 10 bands, 94 irreducible k-points): 8 s on 4 vCPUs (AMD EPYC).", "BoltzTraP2, band interpolation and search for valleys (8 atoms, 10 bands, 94 irreducible k-points): 8 s on 4 vCPUs (AMD EPYC).", "Together these used 2.6 vCPU-hours."]}}